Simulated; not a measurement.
{"material": "amorphous SiO₂/largely crystalline HfO₂ with an oxide layer of 50% Tc and 50% Yb", "family": "dipole layers between amorphous silica and largely crystalline hafnia", "design": {"dopant": "Tc", "codopant": "Yb", "share": 50}, "added_cations_1e14_per_cm2": {"Tc": 3.63, "Yb": 3.63}, "method": "Learned potentials made this structure. NEP89 quenched the two films, and PET-MAD relaxed them, and then, with every mass set to 25 u, melted the middle of the stack at 5000 K, held it at 3200 K for 4.5 ps, cooled it to 1400 K in 9 ps and then to 100 K, and relaxed it. r²SCAN in VASP at 420 eV (PAW, Γ point, dipole correction) then relaxed it for up to 12 steps, towards 0.12 eV/Å. Atoms tagged 0 stayed where the potentials put them, and those tagged 2 moved as one body. A threshold shift is the vacuum step of a blank, which is the same stack with a layer of HfO₂, less this stack's. The learned potential is poor for open 4f shells, so it melted Lu in place of Yb, and only the DFT relaxation tells the two apart. There Yb is trivalent, with its 4f electrons held in the core, so their levels are left out of the gap. In trials with Tc alone, no chain of bonds joined the silica to the hafnia in 8 of 11 cells. The shift of such a cell is that of two separate faces with the oxide between them, and not of a bonded gate stack. Our DFT code has no PAW file of Eu, Gd or Yb with 4f in the core, so VASP calculated these cells. The undoped ones are our DFT code's.", "check_against_measurements": "This method missed its check: for six elements, differences between mean shifts were 0.32 V off, where 0.25 was allowed and predicting no change gives 0.44. That supports a large change's direction, and not its size. The other quantities are unchecked. No measured shift was compared for Tc. No measured shift was compared for Yb.", "limits": "There is no silicon channel, gate metal or fixed charge, and the layer was put at the interface by hand. The potentials have no explicit long-range electrostatics. PET-MAD's energies favour large dipoles more than r²SCAN's do, so it probably exaggerates differences between layers. The slab's free faces can set its gap. The melt's height is fixed by an assumed volume for each oxide, which the added thickness mostly repeats.", "note": "This is one small glass. Its step scatters from glass to glass by 0.6 to 1.2 V, depending on the layer, so only the mean of many is a prediction. A state's shares are of its weight inside VASP's PAW spheres, and another division would give other shares.", "zero_of_the_shifts": "The blank only adds HfO₂ to HfO₂, which should shift nothing, yet its vacuum step lies 0.26 ± 0.05 V from that of the stack with no layer, for an unknown cause. So the zero of these shifts is unsure by about that much, and those from the blank were mostly more negative than the measured ones.", "left_out_of_the_mean_because": "the gap was under 0.2 eV", "r2SCAN": {"vacuum_step_hafnia_less_silica_eV": -0.327, "slab_gap_eV": 0.093, "highest_filled_state_shares": {"O": 0.94, "Si": 0.0, "Hf": 0.05, "Tc": 0.01, "Yb": 0.0}, "lowest_empty_state_shares": {"O": 0.42, "Si": 0.0, "Hf": 0.02, "Tc": 0.55, "Yb": 0.01}, "threshold_shift_V": -1.502, "largest_force_left_eV_per_angstrom": 0.164, "dopants": {"Tc": {"effective_coordination_number": 4.23, "oxygen_bond_angstrom": 1.759, "share_of_its_oxygens_on_Si": 0.11, "share_of_its_oxygens_on_Hf": 0.5}, "Yb": {"effective_coordination_number": 5.16, "oxygen_bond_angstrom": 2.183, "share_of_its_oxygens_on_Si": 0.18, "share_of_its_oxygens_on_Hf": 0.71}}, "Si_O_Si_bridges": 43, "oxygens_on_one_Si": 10, "O_O_bonds": 0}, "structure_from_the_learned_potentials": {"cell_angstrom": [10.5, 10.5, 31.0], "elements": "O O Si O O Si O O O O Si Si O Si O O Si Si Si O Si O O O Si Si O O O O Si Si O O O O Si O O O O O Si O Si Si O Si O O O O Si O O O O O O O O Si O Si Si Si O O Si O O O O O Hf O O O O O O Hf Hf Hf Hf O Hf Hf O O O O O O O Hf O Hf O O O O O O Hf O Hf Hf O O Hf O Hf O O O O O Hf Hf Hf O O Hf O O O Hf O O O Hf Hf O O Hf O O O O Hf Hf O O O Tc O O O O Tc Tc O Yb O O Yb O O O Yb Tc O O O O Yb O O O O O", "tags": "1001110011011110011100101001010001101000000101000011000101100111111101012112212121111221111122222121122112221122212211111111222211122122121122221111111111111111111111111111", "positions_angstrom": [[9.721, 6.689, 11.961], [4.109, 6.675, 7.535], [1.584, 4.051, 8.058], [8.784, 9.866, 12.254], [7.311, 6.028, 11.196], [1.736, 4.111, 11.18], [2.352, 7.379, 5.782], [8.678, 5.124, 7.675], [2.994, 3.381, 11.83], [8.819, 3.592, 9.804], [1.629, 8.667, 6.502], [8.193, 6.395, 12.532], [6.684, 0.125, 16.84], [1.311, 9.02, 9.625], [9.786, 9.72, 16.421], [1.655, 8.47, 8.129], [7.398, 9.168, 8.591], [6.24, 9.259, 17.589], [9.117, 10.204, 10.708], [4.93, 6.888, 10.884], [3.836, 0.393, 6.36], [2.869, 3.189, 7.59], [2.214, 7.35, 15.506], [0.127, 3.354, 7.894], [7.408, 9.264, 12.942], [7.943, 5.652, 6.311], [7.91, 9.407, 5.491], [10.286, 9.447, 9.92], [6.96, 10.434, 7.671], [1.433, 7.738, 10.623], [5.672, 6.67, 7.955], [6.789, 10.482, 6.05], [5.194, 10.15, 5.81], [2.219, 10.365, 9.847], [9.542, 2.442, 15.866], [5.534, 3.272, 6.716], [0.824, 6.934, 11.9], [0.074, 8.82, 6.014], [6.182, 8.06, 8.65], [6.534, 6.389, 6.623], [7.602, 4.289, 5.439], [2.514, 9.981, 6.108], [3.943, 3.288, 6.361], [4.268, 1.666, 10.346], [9.007, 8.393, 6.217], [4.822, 8.482, 11.232], [3.984, 0.674, 7.965], [2.973, 6.073, 6.529], [8.116, 2.613, 7.342], [3.692, 1.853, 5.606], [0.456, 3.171, 11.366], [1.878, 4.4, 9.605], [9.042, 3.619, 8.19], [3.614, 4.779, 5.706], [7.008, 1.477, 5.406], [6.056, 9.115, 12.056], [8.846, 6.849, 5.664], [1.572, 5.514, 11.954], [7.898, 5.25, 13.597], [8.65, 8.45, 7.815], [5.913, 5.393, 8.923], [3.766, 0.345, 9.55], [9.419, 1.244, 10.489], [9.44, 2.744, 11.063], [4.468, 2.775, 11.558], [5.882, 5.554, 10.576], [1.306, 7.731, 13.259], [5.374, 4.108, 11.128], [7.038, 2.917, 6.176], [7.738, 9.717, 10.023], [1.665, 5.462, 7.28], [4.585, 9.513, 10.007], [0.477, 6.02, 25.588], [9.054, 6.803, 19.292], [4.182, 4.232, 21.132], [8.117, 7.761, 23.579], [5.397, 0.766, 23.774], [7.08, 10.261, 14.164], [8.162, 2.509, 25.534], [5.732, 9.62, 19.092], [0.472, 2.52, 25.593], [3.157, 7.829, 17.432], [9.37, 7.831, 21.144], [8.692, 3.591, 14.288], [2.729, 7.69, 21.36], [0.47, 9.523, 25.594], [6.87, 4.261, 25.161], [9.702, 8.438, 17.825], [4.238, 3.616, 16.033], [7.286, 0.966, 20.657], [9.768, 9.412, 19.539], [1.105, 4.729, 17.146], [8.118, 4.258, 23.576], [8.162, 9.506, 25.539], [5.397, 4.266, 23.771], [1.619, 7.771, 25.165], [0.147, 0.768, 23.777], [9.732, 0.789, 20.711], [2.867, 7.777, 23.578], [1.137, 1.293, 20.589], [1.625, 2.022, 17.713], [8.117, 0.758, 23.581], [5.397, 7.769, 23.773], [10.456, 4.417, 19.527], [2.791, 0.685, 21.48], [0.145, 7.77, 23.778], [4.282, 2.516, 24.06], [6.868, 7.761, 25.164], [4.0, 2.381, 21.909], [9.131, 6.446, 16.762], [1.617, 0.771, 25.168], [8.167, 6.005, 25.534], [9.533, 2.515, 24.062], [3.538, 9.53, 14.63], [5.721, 2.514, 25.588], [2.913, 9.522, 25.538], [6.145, 3.845, 20.684], [2.124, 4.357, 20.914], [0.172, 4.336, 21.448], [0.498, 6.075, 15.923], [7.155, 2.685, 19.545], [6.442, 6.399, 19.146], [0.993, 7.384, 17.723], [6.285, 9.759, 20.926], [2.868, 4.269, 23.575], [2.918, 6.021, 25.529], [2.915, 2.524, 25.537], [9.535, 6.015, 24.062], [4.441, 9.66, 21.801], [1.904, 9.442, 21.494], [4.108, 6.102, 21.89], [9.531, 9.518, 24.065], [6.866, 0.761, 25.165], [9.57, 9.659, 21.985], [5.724, 6.014, 25.585], [4.285, 6.018, 24.056], [9.503, 5.922, 21.962], [0.147, 4.266, 23.777], [1.033, 6.871, 20.824], [10.325, 4.819, 14.648], [1.622, 4.268, 25.163], [4.28, 9.518, 24.064], [5.72, 9.514, 25.592], [2.868, 0.775, 23.582], [2.291, 9.817, 17.685], [7.76, 6.112, 18.183], [8.153, 4.34, 18.419], [4.311, 6.927, 13.969], [3.876, 4.325, 19.019], [4.921, 8.565, 16.927], [2.913, 0.918, 17.86], [4.842, 4.438, 17.364], [9.074, 1.881, 19.066], [5.537, 1.236, 14.674], [9.686, 2.603, 21.836], [6.287, 5.312, 16.866], [10.14, 3.21, 17.75], [7.438, 8.226, 20.967], [3.736, 5.922, 17.214], [7.783, 7.751, 13.328], [8.412, 0.624, 15.747], [3.078, 8.052, 13.924], [4.007, 1.143, 16.57], [5.82, 3.014, 18.07], [3.67, 1.053, 19.411], [8.721, 2.79, 12.491], [1.765, 5.565, 19.076], [7.534, 8.225, 17.633], [4.986, 2.028, 12.873], [3.477, 8.603, 12.172], [7.143, 2.435, 14.984], [3.222, 7.441, 19.378]]}, "structure_after_r2SCAN": {"cell_angstrom": [10.5, 10.5, 31.0], "elements": "O O Si O O Si O O O O Si Si O Si O O Si Si Si O Si O O O Si Si O O O O Si Si O O O O Si O O O O O Si O Si Si O Si O O O O Si O O O O O O O O Si O Si Si Si O O Si O O O O O Hf O O O O O O Hf Hf Hf Hf O Hf Hf O O O O O O O Hf O Hf O O O O O O Hf O Hf Hf O O Hf O Hf O O O O O Hf Hf Hf O O Hf O O O Hf O O O Hf Hf O O Hf O O O O Hf Hf O O O Tc O O O O Tc Tc O Yb O O Yb O O O Yb Tc O O O O Yb O O O O O", "tags": "1001110011011110011100101001010001101000000101000011000101100111111101012112212121111221111122222121122112221122212211111111222211122122121122221111111111111111111111111111", "positions_angstrom": [[9.742, 6.671, 11.996], [4.109, 6.675, 7.535], [1.584, 4.051, 8.058], [8.77, 9.85, 12.276], [7.32, 5.974, 11.238], [1.747, 4.078, 11.175], [2.352, 7.379, 5.782], [8.678, 5.124, 7.675], [2.997, 3.34, 11.839], [8.815, 3.572, 9.803], [1.629, 8.667, 6.502], [8.217, 6.357, 12.558], [7.096, 0.036, 17.036], [1.315, 8.988, 9.632], [10.058, 9.686, 16.315], [1.655, 8.47, 8.129], [7.398, 9.168, 8.591], [6.577, 9.12, 17.625], [9.117, 10.173, 10.727], [4.96, 6.886, 10.876], [3.836, 0.393, 6.36], [2.869, 3.189, 7.59], [2.49, 7.103, 15.364], [0.127, 3.354, 7.894], [7.405, 9.233, 12.975], [7.943, 5.652, 6.311], [7.91, 9.407, 5.491], [10.296, 9.414, 9.96], [6.96, 10.434, 7.671], [1.441, 7.695, 10.614], [5.672, 6.67, 7.955], [6.789, 10.482, 6.05], [5.194, 10.15, 5.81], [2.238, 10.323, 9.866], [9.722, 2.388, 15.819], [5.534, 3.272, 6.716], [0.846, 6.901, 11.903], [0.074, 8.82, 6.014], [6.182, 8.06, 8.65], [6.534, 6.389, 6.623], [7.602, 4.289, 5.439], [2.514, 9.981, 6.108], [3.943, 3.288, 6.361], [4.257, 1.664, 10.321], [9.007, 8.393, 6.217], [4.862, 8.48, 11.199], [3.984, 0.674, 7.965], [2.973, 6.073, 6.529], [8.116, 2.613, 7.342], [3.692, 1.853, 5.606], [0.471, 3.132, 11.342], [1.896, 4.382, 9.607], [9.042, 3.619, 8.19], [3.614, 4.779, 5.706], [7.008, 1.477, 5.406], [6.063, 9.11, 12.071], [8.846, 6.849, 5.664], [1.59, 5.48, 11.952], [8.005, 5.216, 13.65], [8.65, 8.45, 7.815], [5.913, 5.393, 8.923], [3.769, 0.335, 9.54], [9.414, 1.211, 10.486], [9.451, 2.714, 11.043], [4.476, 2.771, 11.517], [5.899, 5.541, 10.57], [1.379, 7.706, 13.247], [5.353, 4.106, 11.089], [7.038, 2.917, 6.176], [7.745, 9.694, 10.03], [1.665, 5.462, 7.28], [4.625, 9.525, 9.995], [0.892, 5.902, 25.423], [9.438, 6.619, 19.204], [4.551, 4.1, 21.024], [8.532, 7.644, 23.414], [5.812, 0.648, 23.609], [7.092, 10.224, 14.212], [8.577, 2.392, 25.368], [6.077, 9.338, 19.15], [0.887, 2.403, 25.428], [3.502, 7.687, 17.297], [9.849, 7.723, 21.06], [8.838, 3.557, 14.27], [3.149, 7.58, 21.221], [0.885, 9.405, 25.429], [7.285, 4.143, 24.996], [10.041, 8.36, 17.656], [4.598, 3.447, 15.925], [7.608, 0.789, 20.525], [10.162, 9.259, 19.388], [1.438, 4.587, 17.026], [8.533, 4.141, 23.41], [8.577, 9.389, 25.374], [5.812, 4.148, 23.606], [2.034, 7.654, 25.0], [0.562, 0.65, 23.612], [10.162, 0.673, 20.598], [3.282, 7.66, 23.413], [1.558, 1.132, 20.427], [1.946, 1.859, 17.631], [8.532, 0.64, 23.416], [5.812, 7.651, 23.608], [10.814, 4.323, 19.404], [3.208, 0.532, 21.357], [0.56, 7.653, 23.613], [4.697, 2.399, 23.895], [7.283, 7.644, 24.999], [4.387, 2.247, 21.746], [9.447, 6.363, 16.662], [2.033, 0.653, 25.003], [8.582, 5.888, 25.369], [9.948, 2.398, 23.897], [3.448, 9.52, 14.654], [6.136, 2.396, 25.423], [3.328, 9.405, 25.373], [6.501, 3.671, 20.506], [2.505, 4.209, 20.756], [0.57, 4.209, 21.328], [0.786, 5.914, 15.819], [7.492, 2.462, 19.427], [6.84, 6.222, 19.118], [1.308, 7.27, 17.554], [6.727, 9.56, 20.933], [3.283, 4.151, 23.41], [3.333, 5.903, 25.364], [3.33, 2.406, 25.372], [9.95, 5.897, 23.897], [4.824, 9.503, 21.678], [2.301, 9.306, 21.339], [4.49, 5.98, 21.725], [9.946, 9.4, 23.9], [7.281, 0.643, 25.0], [9.986, 9.556, 21.833], [6.139, 5.897, 25.42], [4.7, 5.9, 23.891], [9.929, 5.804, 21.81], [0.562, 4.148, 23.612], [1.453, 6.755, 20.676], [10.504, 4.723, 14.556], [2.037, 4.151, 24.998], [4.695, 9.4, 23.898], [6.135, 9.396, 25.426], [3.283, 0.657, 23.416], [2.592, 9.657, 17.611], [8.177, 6.006, 18.149], [8.498, 4.254, 18.289], [4.596, 7.161, 13.914], [4.248, 4.221, 18.89], [5.246, 8.518, 16.883], [3.222, 0.745, 17.783], [5.212, 4.317, 17.245], [9.434, 1.776, 18.99], [5.643, 1.358, 14.619], [10.114, 2.462, 21.685], [6.633, 5.209, 16.751], [10.523, 3.052, 17.656], [7.922, 8.062, 20.825], [4.096, 5.79, 17.046], [7.773, 7.714, 13.338], [8.596, 0.564, 15.687], [3.179, 8.047, 13.865], [4.32, 0.976, 16.513], [6.182, 2.91, 17.935], [4.05, 0.874, 19.283], [8.751, 2.771, 12.482], [2.151, 5.43, 18.954], [7.868, 8.053, 17.569], [5.064, 2.043, 12.81], [3.49, 8.603, 12.127], [7.328, 2.389, 14.968], [3.577, 7.312, 19.197]]}, "run_times": ["melt and quench of 2 cells with the learned potential PET-MAD, 64 runs (172 atoms): 3,918 to 6,129 s each on 4 vCPUs (AMD EPYC).", "r²SCAN relaxation in VASP, 125 runs (172 atoms): 1,512 to 23,569 s each on 16 vCPUs (AMD EPYC, Intel Xeon).", "HSE06 single point in VASP, 4 runs (172 atoms): 1,584 to 2,868 s each on 16 vCPUs (AMD EPYC).", "r²SCAN relaxation in VASP, with no result as it passed its time limit, 2 runs: 24,004 s each on 16 vCPUs (AMD EPYC)."]}